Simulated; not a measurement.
{"formula": "K3VO3S", "space_group": "P2_1/m", "property": "Seebeck coefficient against doping and temperature", "of": {"carriers": "holes"}, "method": {"name": "Boltzmann equation at a constant relaxation time, on HSE06's bands with spin–orbit coupling, as our own script fitted them to its levels and r²SCAN's", "program": "The DFT code and BoltzTraP2 26.3.1", "known_error": "In our only tests with gaps over 1 eV in r²SCAN, on three oxides and TiCoSb, whose gaps reach 2.2 eV, it fell short of all 14 measured coefficients, typically by a third. Our checks add no k-points between the lines that a note describes, so a value can occasionally be off by several times what they show, above all where many bands cross near an edge, as in a supercell."}, "notes": ["Each mass is that of one parabolic band with as many holes and the same conductivity or Seebeck coefficient.", "The values without an axis are for grains of all orientations side by side. In so low a symmetry the axes are the conductivity's principal ones, which are found anew at each doping and temperature.", "While one sign of carrier conducts, the coefficient depends on how the relaxation time changes with energy, and not on its length. The second set of values has scattering in proportion to the density of states, which in doped crystals missed measurements by more, nearly always falling short, and sometimes had the wrong sign.", "Doping only moves the Fermi level in the static crystal's bands, which is crude at 10²¹ per cm³. Phonon drag and polarons are left out, and whether the crystal can be so doped or so heated isn't calculated.", "The remaining notes are on the crystal's structure and ground state.", "In a chromate or an alkali metal's vanadate, the gap in r²SCAN can be too wide, as four were by 15 to 23% in our tests."], "caution": "Some of these results are doubtful; see the notes after them.", "structure": {"cell": {"a": 6.595, "b": 5.872, "c": 8.77, "beta": 103.12}, "sites": [["K", "2e", 0.1865, 0.25, 0.0313], ["K", "2e", 0.2551, 0.25, 0.4996], ["K", "2e", 0.7194, 0.25, 0.223], ["V", "2e", 0.8019, 0.25, 0.709], ["O", "2e", 0.6891, 0.25, 0.5157], ["O", "4f", 0.0485, 0.5161, 0.2425], ["S", "2e", 0.5556, 0.25, 0.8475]], "relaxed_in": "r²SCAN", "starting_structure": "a calculated one from the Materials Project"}, "values": {"net_doping_per_cm3": [1e+18, 1e+19, 1e+20, 1e+21], "seebeck_coefficient_microvolt_per_K": {"300 K": [754, 556, 357, 157], "600 K": [793, 594, 396, 194], "900 K": [813, 614, 415, 214]}, "seebeck_coefficient_with_scattering_by_density_of_states_microvolt_per_K": {"300 K": [755, 557, 359, 164], "600 K": [798, 600, 401, 200], "900 K": [817, 618, 420, 218]}, "seebeck_coefficient_by_axis_microvolt_per_K": {"best conducting": {"300 K": [752, 553, 354, 151], "600 K": [787, 588, 390, 187], "900 K": [808, 609, 411, 209]}, "second": {"300 K": [760, 562, 364, 167], "600 K": [796, 597, 398, 197], "900 K": [817, 619, 420, 220]}, "third": {"300 K": [767, 569, 373, 197], "600 K": [830, 632, 433, 230], "900 K": [835, 636, 437, 232]}}, "conductivity_over_relaxation_time_1e18_per_ohm_m_s": {"300 K": [0.0023, 0.023, 0.22, 2.1], "600 K": [0.0017, 0.017, 0.17, 1.6], "900 K": [0.0014, 0.014, 0.14, 1.3]}, "conductivity_over_relaxation_time_by_axis_1e18_per_ohm_m_s": {"best conducting": {"300 K": [0.005, 0.05, 0.5, 4.6], "600 K": [0.0037, 0.037, 0.37, 3.4], "900 K": [0.0029, 0.029, 0.29, 2.7]}, "second": {"300 K": [0.0012, 0.012, 0.12, 1.2], "600 K": [0.00098, 0.0098, 0.098, 0.93], "900 K": [0.0008, 0.008, 0.079, 0.76]}, "third": {"300 K": [0.00051, 0.0051, 0.05, 0.46], "600 K": [0.00051, 0.0051, 0.051, 0.51], "900 K": [0.00047, 0.0047, 0.047, 0.46]}}, "fermi_level_below_the_valence_band_top_eV": {"300 K": [-0.18, -0.12, -0.06, 0.01], "600 K": [-0.39, -0.28, -0.15, -0.02], "900 K": [-0.62, -0.45, -0.27, -0.08]}, "conductivity_mass_in_electron_masses": {"300 K": [12, 12, 13, 14], "600 K": [16, 16, 16, 17], "900 K": [20, 20, 20, 22]}, "seebeck_mass_in_electron_masses": {"300 K": [7.5, 7.5, 7.5, 6.5], "600 K": [5.1, 5.1, 5.0, 4.5], "900 K": [3.9, 3.9, 3.9, 3.6]}, "highest_power_factor_over_relaxation_time_1e10_W_per_m_K2_s": {"300 K": 5.3, "600 K": 6.1, "900 K": 5.9}, "doping_at_that_power_factor_per_cm3": {"300 K": 7e+20, "600 K": 1e+21, "900 K": 1e+21}, "seebeck_coefficient_at_that_power_factor_microvolt_per_K": {"300 K": 188, "600 K": 194, "900 K": 214}, "gap_of_these_bands_eV": 4.34}, "ground_state": {"method": "r²SCAN", "program": "dft", "energy_above_hull_meV_per_atom": 0, "magnetic_order": "none"}, "notes_on_the_results": {"notes": ["The holes are so heavy that they may hop rather than move in bands, which the calculation assumes.", "The bands are r²SCAN's, corrected by a fit to HSE06's own levels at 36 k-points. Near the edges the fit misses a point that is left out of it by about 3 meV, on average.", "The bands have a gap of 4.34 eV, against a gap of 3.41 eV in r²SCAN with spin–orbit coupling.", "Within 0.3 eV of their top, the valence bands have maxima at the zone-boundary point k = (0.5, 0, −0.5) (one valley), at the zone-boundary point k = (0.5, 0.5, 0) (one valley, 0.08 eV lower) and at a point near k = (0, 0.18, 0) (2 valleys, 0.28 eV lower). Here k is in the reciprocal axes of the conventional cell. Valleys with a barrier of under 15 meV between them count as one. Where two bands cross, the interpolation can make the crossing look like a valley.", "The sums count the calculated bands' states within 1.2 eV of the band edges, with BoltzTraP2's limit on the Fermi function's argument (fd._FD_XMAX) set to 60. For the second set, our script finds the mean squared velocity at each energy in bins of 0.005 meV, on up to eight randomly shifted k-meshes.", "BoltzTraP2 interpolated the bands from 236 k-points that symmetry leaves distinct, and misses further points near the edges by about 1 meV. The crystal's lattice planes lie up to 8.5 Å apart, so each k-point near a band edge was put on a line of 12 across the zone, at right angles to those planes. As a check, the sums were repeated with lines of half as many, and with a Fourier series that is smoother from one line to the next, each time with other random shifts. That changes the given tables of Seebeck coefficients and conductivities by 1% or less, with a coefficient's size taken as at least 86 μV/K and at most 500.", "The highest power factor is sought among the dopings of 10¹⁷ to 10²¹ per cm³ that give the coefficient the carriers' own sign, and leave the Fermi level within 0.5 eV of the gap. At 600 and 900 K it is still rising at one of those limits."]}, "run_times": {"this_property": ["r²SCAN+SOC single point with band energies, 4 runs (16 atoms, 36 k-points): from 12 s (bands at 6 k-points) to 29 s (bands at 49 k-points) on 16 vCPUs (AMD EPYC), summing to 78 s.", "Gaussian-process model of a hybrid's correction to the bands, 3 runs: 1 s each on 4 vCPUs (Intel Xeon), summing to 3 s.", "HSE06+SOC single point with band energies, 2 runs (16 atoms, 12 k-points, light settings): 2.0 min (bands at 12 k-points) and 2.2 min (bands at 18 k-points) on 16 vCPUs (AMD EPYC).", "r²SCAN+SOC single point with band energies, 2 runs (16 atoms, 36 k-points): 86 s (bands at 91 k-points) and 1.8 min (bands at 90 k-points) on 16 vCPUs (Intel Xeon).", "BoltzTraP2, band interpolation and Boltzmann transport, 3 runs (16 atoms, 12 bands): from 19 s (236 irreducible k-points) to 22 s (122 irreducible k-points) on 4 vCPUs (AMD EPYC), summing to 62 s.", "BoltzTraP2, band interpolation and search for valleys (16 atoms, 12 bands, 61 irreducible k-points): 4 s on 4 vCPUs (AMD EPYC).", "Together these used 2.4 vCPU-hours."]}}